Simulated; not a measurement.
{"formula": "LaTi2O5", "space_group": "Pmmn", "property": "magnetic moments under pressure", "method": {"name": "r²SCAN+U (U = 1.4 eV on Ti), from cells of slightly less and more volume with the shape and atoms relaxed, at 0 K", "program": "dft", "known_error": "In our tests of r²SCAN on three strongly magnetic metals, the net moment's fall with pressure was within 12% of the measured one in two of them, but three times too small in YFe₂, and in 29 crystals whose d ln m/d ln V was 1 or more, another meta-GGA found no magnetic order in half, and typically differed by a factor of two in the rest."}, "notes": ["The remaining notes are on the crystal's structure and ground state.", "r²SCAN+U can choose the wrong magnetic order, or give one to a crystal that really has none.", "A U can give moments to a compound with one d electron that really has none, as it does the metal SrVO₃, and VO₂, whose ions really pair."], "caution": "Some of these results are doubtful; see the notes after them.", "values": {"log_moment_slope_with_log_volume": 0.24, "hydrostatic_bulk_modulus_GPa": 52.9}, "structure": {"origin_choice": 2, "cell": {"a": 3.753, "b": 11.694, "c": 4.918}, "sites": [["La", "2a", 0.25, 0.25, 0.1422], ["Ti", "4e", 0.25, 0.5931, 0.389], ["O", "2b", 0.25, 0.75, 0.5261], ["O", "4e", 0.25, 0.0783, 0.4719], ["O", "4e", 0.25, 0.6258, 0.0365]], "relaxed_in": "r²SCAN+U (U = 1.4 eV on Ti)", "starting_structure": "a calculated one from the Alexandria database"}, "ground_state": {"method": "r²SCAN+U", "program": "dft", "energy_above_hull_meV_per_atom": 78, "magnetic_order": "antiferromagnetic"}, "notes_on_the_results": {"notes": ["With 2% less and more volume (steps of 0.02 in ln V), and the shape and atoms relaxed, in the same magnetic order, the pressure changes by +0.94 and −1.18 GPa, which is a bulk modulus of 52.9 GPa. Each 1% of volume changes a by −0.17%, b by 0.20% and c by 0.97%.", "The integral of the spin density's size, which is 0.14 μB per atom, changes by −0.57% when squeezed and by +0.40% when stretched, so d ln m/d ln V is 0.24.", "A small strain leads to a lower energy, so the structure may be unstable, and these results are for it with its symmetry kept.", "The remaining notes are on the crystal's structure and ground state.", "The crystal lies 78 meV per atom above another structure of this formula, one built by analogy with a form of LaMn₂O₅, in space group Pba2.", "The crystal comes out as a metal with its U, which suits insulators: a U favours moments, and an order of charges or orbitals that would open a gap can be missed."]}, "run_times": {"this_property": ["r²SCAN+U relaxation in a fixed cell, 9 runs (32 atoms, 216 k-points, spin-polarised): from 66 s (2 steps) to 3.4 min (5 steps) on 16 vCPUs (AMD EPYC), summing to 18 min."]}}